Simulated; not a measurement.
{"fragment": "Ni(CH2CCH2)", "formula": "NiC3H4", "covered_by": "SiCl*, 9 in the cell, or 8.6 a nm²", "face": "δ-Ni₂Si(100)", "about": "Part of a network of reactions for the thermal atomic layer deposition of Ni2Si on itself. The slab was cut from the crystal at rev-vdW-DF2's lattice (a = 5.016, b = 3.715, c = 7.040 Å), and is 6.9 Å thick, with its lowest 44% of atoms held and Ni outermost. In rev-vdW-DF2 it had the lowest surface energy, by only 1 to 3%, of 57 endings of 9 low-index faces that aren't polar, each in its smallest cell, at chemical potentials midway between those of the film's equilibria with its two neighbouring solids. In rev-vdW-DF2's tests of this slab with Cl, CO and an adatom, a finer k-mesh than the energies' moved an energy of adsorption by up to 0.007 eV (0.5%), a wider cell (where the site was the same) by 0.009 eV (0.7%), and more held layers by 0.07 eV (5.0%), where the percentages are of those energies' mean size. The film is taken to be this form of the crystal, though it may grow in another, or be amorphous.", "method": "Plane-wave PAW DFT in our DFT code. rev-vdW-DF2 made the structures and vibrations, from starts that learned potentials proposed, and r²SCAN+rVV10, optB88-vdW and RPBE are single points on those structures. optB88-vdW is close kin to rev-vdW-DF2, so their agreement shows little. RPBE has no dispersion, so it binds large fragments too weakly, to the slab and to each other. A star marks what is adsorbed. Energies are electronic, with no zero-point energy unless they say so. PET-MAD ran with D3 dispersion. The slab is Ni48Si24, with its lowest 32 atoms held, in a cell of 1.05 nm² by 27.5 Å, with a dipole correction. Its k-mesh is 2×2 shifted for structures and 3×3 for energies, which are extrapolated from a Gaussian smearing of 0.2 eV. Each energy had a search for lower electronic states. rev-vdW-DF2's also tested for a magnet, and the other methods have spin only where it found one. In a bond or a structure the slab's atoms are marked (s) and the layer's (l), and z is from the slab's highest atom under the layer alone. Atoms count as bonded within 1.22 times the sum of their covalent radii plus 0.1 Å, and hollows of different stacking aren't told apart. Wavenumbers are with the slab held still, so by the reduced mass the stretch of a bond to one of its atoms is too low, by up to about half where that atom is much the lighter. The layer is held still too, so the stretch of a heavy atom's bond to one of its light atoms can be several times too low. The layer's copies are spectators, and whatever the equation names is added to them. Every structure has that same count, which stay whole on the slab but are arranged anew, and its energy is taken against the layer alone, as its own search arranged it, which needn't be the lowest way. What is added can squeeze the spectators into the rest of a small cell, which can cost more than on a wide face at this coverage. Only a metal atom that is added, bare or in a complex, may bond to spectators, and not if one of its ligands is their like. Any other bond to one counts as another species, and so as another step. Whether such a layer would form, or last at a process's temperature, isn't tested here.", "the_layer_alone_in_rev-vdW-DF2": {"copies_by_their_bonds": {"Si to 2 Ni": 5, "Si to 3 Ni": 2, "Si to 3 Ni and 1 Si": 1, "Si to 4 Ni and 3 Si": 1}, "contacts_of_bonding_length_between_copies": {"Cl–Si": 1, "Si–Si": 6}}, "known_errors": ["Against 9 binding energies of H, O and small molecules on Ru, Rh and Ir, derived from measurements, the mean absolute error was 0.33 eV (29% of the mean size) in rev-vdW-DF2, 0.49 (43%) in r²SCAN+rVV10, 0.33 (29%) in optB88-vdW and 0.29 (25%) in RPBE. In rev-vdW-DF2, all of them were too strong. RPBE's error is mostly that of NH₃ and two alkanes, which it binds too weakly or not at all. In rev-vdW-DF2, 7 differences between them of over 0.2 eV (0.61 on average) were 25% off, and 100% had the right sign. So rev-vdW-DF2 missed our pass mark (0.2 eV and 25%, with differences under 50% off and 85% right in sign). Trends between faces are barely tested. No measured case had a halogen, a precursor or a large ligand, or was on Mo or a compound.", "In all 26 whole reactions that were checked against tabulated enthalpies (of metal halides, carbonyls and RuO₄), all four methods put the way from the gaseous precursor to the film too far uphill, by a mean 1.6 to 1.9 eV a molecule (47% to 57% of the mean size). Their spread doesn't show this error, and how it's shared among the steps is unknown.", "That check is of clean faces. Among spectators only two values were checked, water's binding among O on Ru and CO's barrier to burning among O on Rh (with 0.44 of a layer, against the measured 0.5), and the mean absolute error was 0.18 eV (20% of the mean size) in rev-vdW-DF2, 0.33 (37%) in r²SCAN+rVV10, 0.18 (21%) in optB88-vdW and 0.27 (30%) in RPBE. These are too few for a pass.", "A lower arrangement may exist. A fragment that is no step's reactant has seldom had such a start.", "Of 161 random states and tops on covered faces, a search twice as long from another seed found one lower by over 0.1 eV for 29 (18%), by 1.12 eV at most, and only a higher one for 25. It found one for 1 of the 2 that had none.", "In 14 random cases with no spin in the narrower cells, VASP's r²SCAN+rVV10 gave the saddles' heights over their two ends within 0.008 eV of this program's on average (1.0% of their mean size), and 0.04 eV at worst."], "search": "The learned potential PET-MAD relaxed 64 starts, and then 32 changes to the lowest. One more had DFT's state on the clean face, held while the spectators settled. Some were set aside, as a spectator broke up (34 starts); it bonded to a spectator (3 starts); a spectator rose out of contact with the slab (1 start). Another learned potential relaxed the lowest again. DFT relaxed 6 of the proposed structures.", "reaction": "Ni(solid) + 3 CH4(g) → Ni(CH2CCH2)* + 4 H2(g)", "its_energy_eV": {"covered": {"rev-vdW-DF2": 5.42, "r²SCAN+rVV10": 5.73, "optB88-vdW": 5.29, "RPBE": 5.9, "range": "0.61 eV, 11% of their mean size (0.44 eV without RPBE)", "signs": "agree"}, "clean": {"rev-vdW-DF2": 2.9, "r²SCAN+rVV10": 3.15, "optB88-vdW": 3.02, "RPBE": 3.87}}, "rise_from_the_clean_face_eV": {"rev-vdW-DF2": 2.52, "r²SCAN+rVV10": 2.57, "optB88-vdW": 2.27, "RPBE": 2.03, "range": "0.54 eV, 23% of their mean size (0.30 eV without RPBE)", "signs": "agree"}, "in_rev-vdW-DF2": {"bonded": "it lies clear of the slab; Ni to a spectator's Cl (×3)", "bonded_on_the_clean_face": "Ni to 4 Ni and 2 Si; C to 1 Ni (×3); H to 1 Ni", "bonds_to_the_slab_Å": "none, and the nearest contact is 4.99 Å", "own_bonds_Å": {"Ni1–C2": 1.98, "C2–H3": 1.1, "C2–H4": 1.1, "Ni1–C5": 1.91, "C2–C5": 1.38, "C5–C6": 1.32, "C6–H7": 1.09, "C6–H8": 1.09}, "bader_charge_e": 0.44, "bader_charges_e": {"Ni1": 0.6, "C2": -0.1, "H3": 0.05, "H4": 0.05, "C5": -0.27, "C6": 0.02, "H7": 0.04, "H8": 0.04}, "work_function_eV": {"the_layer_alone": 5.38, "with_it": 4.96}, "moment_of_the_cell_μB": 0.53, "wavenumbers_cm-1": "53 67 77 97 127 145 262 340 446 474 501 748 837 858 982 992 1020 1381 1414 1781 2985 3025 3057 3107", "to_the_nearest_spectators_Å": ["Ni1–Cl(l) 2.25", "Ni1–Cl(l) 2.30", "Ni1–Cl(l) 2.40"], "structure_Å": "Ni1 0.00 0.00 4.30; C2 0.88 1.02 5.75; H3 1.71 0.44 6.17; H4 1.13 2.04 5.43; C5 -0.43 0.68 6.02; C6 -1.55 0.65 6.74; H7 -1.58 1.10 7.73; H8 -2.46 0.17 6.37; Cl(l) -1.53 -1.48 3.58; Cl(l) 1.73 -0.99 3.15; Cl(l) -1.15 1.73 3.10"}, "notes": ["Ni(CH2CCH2)* is bound differently on the clean face (Ni to 4 Ni and 2 Si; C to 1 Ni (×3); H to 1 Ni), so the two faces' values are of unlike states."], "run_times": ["a search for a fragment's layers with the learned potential PET-MAD (100 atoms): 3,895 s on 16 vCPUs (AMD EPYC).", "anneals by molecular dynamics, and relaxations with a learned potential, and not DFT (90 atoms): 187 s on one shared H100.", "relaxations with a learned potential, and not DFT, 2 runs (90 to 98 atoms): 1 to 2 s each on one shared H100.", "rev-vdW-DF2 relaxation of a slab in our DFT code, 10 runs (90 to 98 atoms): 80 to 480 s each on 16 vCPUs (AMD EPYC, Intel Xeon).", "rev-vdW-DF2 single point on a slab in our DFT code, with a search for lower electronic states, 5 runs (90 to 98 atoms): 25 to 1,056 s each on 16 vCPUs (AMD EPYC, Intel Xeon).", "a search for a fragment's poses with the learned potential PET-MAD (80 atoms): 465 s on 16 vCPUs (AMD EPYC).", "a search for a fragment's poses among spectators with the learned potential PET-MAD (98 atoms): 436 s on 16 vCPUs (AMD EPYC).", "a search for spectators' places around a held fragment with the learned potential PET-MAD (98 atoms): 303 s on 16 vCPUs (Intel Xeon).", "r²SCAN+rVV10 single point on a slab in our DFT code, with a search for lower electronic states, 2 runs (90 to 98 atoms): 151 to 742 s each on 16 vCPUs (AMD EPYC).", "optB88-vdW single point on a slab in our DFT code, with a search for lower electronic states, 2 runs (90 to 98 atoms): 48 to 380 s each on 16 vCPUs (AMD EPYC).", "RPBE single point on a slab in our DFT code, with a search for lower electronic states, 2 runs (90 to 98 atoms): 196 to 263 s each on 16 vCPUs (AMD EPYC, Intel Xeon).", "rev-vdW-DF2 force constants of an adsorbate by finite differences in our DFT code, 2 runs (98 atoms): 1,110 to 2,286 s each on 16 vCPUs (AMD EPYC, Intel Xeon)."]}